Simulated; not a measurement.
{"defect": "a vacancy of N", "passivant": "2 H", "place": "5.0 Å into the amorphous Si₃N₄ from interface 1, the metal face, (0001), of Al₀.₂₅Ga₀.₇₅N under Si₃N₄", "stack": "Si₃N₄ on the polar faces of Al₀.₂₅Ga₀.₇₅N", "series": ["the passivants of one N vacancy (at N267, a vacancy of N) in a stack of Si₃N₄ on the polar faces of Al₀.₂₅Ga₀.₇₅N, by the passivant", "2 H at the N vacancy of amorphous Si₃N₄ in a stack of Si₃N₄ on the polar faces of Al₀.₂₅Ga₀.₇₅N, by its depth at interface 1, the metal face, (0001), of Al₀.₂₅Ga₀.₇₅N under Si₃N₄", "2 H, at the vacancy that N267 leaves in a stack of Si₃N₄ on the polar faces of Al₀.₂₅Ga₀.₇₅N, and in stacks of the same bonding, by the channel's share of Al"], "model": "The clean cell has 292 atoms and is 11.5 × 11.5 Å in the plane. It repeats 12 Å of Al₀.₂₅Ga₀.₇₅N and 11 Å of amorphous Si₃N₄, with no vacuum. In the plane the Al₀.₂₅Ga₀.₇₅N has r²SCAN's lattice constant of GaN (a = 3.184 Å). About a quarter of each plane's cations are Al, at random, but its band edges are an ordered alloy's. The film is one small network of about 3.0 g/cm³, which stands in for the glass. 10% of its atoms are H, which its band edges and permittivity leave out. Interface 1 has ten Ga–N and three Al–N bonds to the film. Interface 2 has seven N–Si bonds to the film, with three threefold N atoms left unbonded to it. Both faces' bonding was chosen by counting electrons, to fill every bond and to offset the crystal's polarisation. In r²SCAN the highest filled level, which lies mostly on N in the film, is 0.5 eV over the channel's valence edge. The cell has one twofold N atom, five fourfold N atoms and one fivefold Si atom. The cell has the bonds of a model of Si₃N₄ on the polar faces of GaN. That is one of 48 networks that were annealed by switching bonds under a model of springs, with 21 H atoms on chosen sorts of site. The learned potential PET-MAD relaxed the lowest, and r²SCAN chose among eight for a low energy, a clean gap, a small field in the channel and a usual density. The cell was aged until 47 anneals and pushes with PET-MAD proposed nothing that r²SCAN put 0.01 eV lower. r²SCAN then relaxed its atoms and its period. A real interface has many local structures, and this is only one.", "method": "Plane-wave PAW DFT in our DFT code, with waves that fade out about a cutoff of 510 eV and end at 561, the one k-point (¼, ¼, ¼) and 0.01 eV of Gaussian smearing. The meta-GGA r²SCAN and the screened hybrid HSE06 each relaxed all the atoms, at a fixed lattice. The learned potential PET-MAD, which knows no charge, relaxed 66 starts of the bare defect and 56 with the passivant, and proposed their forms. Rough neutral single points, and then the relaxed states' orbitals, suggested which charges could be stable with the Fermi level between about 0.3 and 5.0 eV on HSE06's scale below. No charge past ±4 was tried, nor past ±2 in a cell that differs from the clean one only by an O atom or an added H. This case is an exception, as its search went on to +5. r²SCAN relaxed the likeliest forms, and any that were built by rule, with the charge +3, +2, +1, 0, −1, −2, −3 or −4 when bare and +5, +3, +2, +1, 0 or −1 with the passivant. In each charge that the bare defect or the passivated one held, it also relaxed any new form among the lowest two that another learned potential found from those forms and 32 or more distortions. For the bare and the passivated defect that search had two rounds, whose starts and forms are counted together, repeats included. The second had more and other distortions, and handed up to twice as many forms to r²SCAN. A state of the passivated defect and one of the lone interstitial had counted only by a dangling bond that the defect had made further out, so its charge and those beside it then had two more rounds of the search from distortions. HSE06 relaxed the lowest of them, and further starts. Each charge's lowest state was then solved again with a free spin and a search for lower electronic states. A charge counts only if it stays at the defect, and its periodic images are removed by this study's own solution of Komsa and Pasquarello's model for layered dielectrics. The single points are only of the charges that HSE06 holds. So small a cell can't show a shallow level. A layer's band edges are calculated apart, in the same functional on a k-mesh, and lined up by the potential at its inner atoms. They are the bulk material's, and lack a thin layer's confinement, though a monolayer's are those of the lone sheet. A crystal's have r²SCAN's shift from spin–orbit coupling, which nothing else has, and a glass's lie in the tails of its bands. No energy has vibrations or temperature.", "known_errors": "Against 10 measured activation energies of H₂'s reaction with dangling bonds and of the H's loss, with zero-point terms, HSE06 was 0.35 eV off on average (16% of their size). That missed our marks, but beat predicting no change between like cases. The others' mean misses were: HISS 0.36 eV (17%), r²SCAN 0.39 eV (18%). At the Si and Ge of a channel, its barriers counted from H₂ in the gas were on average 0.33 eV too low (21%), and its energies to free an H atom 0.48 eV too high (18%). Some of the measured barriers count from H₂ dissolved in the oxide, which could move that first error by 0.1 eV (6%) either way. Those are all in Si, SiGe, SiC or SiO₂, and no other material's, passivant's or step's energy was checked. r²SCAN's anharmonic X–H stretches were on average 2.6% from 12 measured ones, some of them on free surfaces. That failed our check, as it did no better between like cases than predicting no change. Against 10 measured levels of dangling bonds at Si and SiC under SiO₂, HSE06 was 0.58 eV off on average (28% of the gap). That failed our check, as it did no better between like cases than predicting no change. On Si its +1/0 levels were on average 0.31 eV too low (28%), and its 0/−1 levels 0.13 eV too high (12%). On SiC those of a C adatom over a second-layer C, which may not be the measured centre, were 2.01 eV too high (62%). On the hollow site, which was tried afterwards, its +1/0 level was 0.43 eV too low (13%), and its 0/−1 level 0.92 eV too high (28%). Against 46 measured levels of main-group defects in bulk crystals, placed in the middle of such stacks' channels, HSE06 gave a value for 43, and was 0.13 eV off on average (7% of the gap). That missed our marks, but beat predicting no change between like cases. Against 24 measured levels of transition metals placed likewise, HSE06 was 0.18 eV off on average (13% of the gap). That passed our check. Against 9 measured levels in insulators, which are less surely assigned, HSE06 gave a value for 7, and was 0.54 eV off on average (8% of the insulator's calculated gap), mostly too low. That missed our marks, but beat predicting no change between like cases. Against 36 measured valence offsets at insulators, HSE06 was 0.73 eV off on average (36% of their size), mostly too low. That missed our marks, but beat predicting no change between like cases. HSE06's isotropic hyperfine couplings were a median of 22% from 9 measured ones. That missed our marks, but beat predicting no change between like cases. This stack's HSE06 barrier for holes from Al₀.₂₅Ga₀.₇₅N into amorphous Si₃N₄, at its (0001) face, is 0.83 eV (19% of the latter layer's calculated gap) under one laboratory's measurement. This stack's HSE06 barrier for electrons from Al₀.₂₅Ga₀.₇₅N into amorphous Si₃N₄, at its (0001) face, is 0.70 eV (94%) over one laboratory's measurement. At the nitride's K centre (a dangling bond on Si with three N behind it), HSE06 had the neutral's spin on that Si, as measured, at 6 of 6 sites, and the measured negative U at 2 of 6 sites (with no value at 1). The mean of its two levels was 1.22 eV too low (27% of the gap). This is no independent check. A 4×4 k-mesh moved r²SCAN's formation energies of seven defects by up to 0.03 eV (about 1%) in a stack on Si that is 12 Å wide, and a Si vacancy's by 0.18 eV (about 5%) in one of 11 Å. The search for forms had one round unless the method says two, and it can miss a lower one, above all in a glass. After one round, a harder search put some charge over 0.1 eV lower in r²SCAN in 18 of 70 random defects, by 0.55 eV on average (19% of those formation energies) and up to 1.3. After two, a third round did so in 8 of 50 others, by 0.47 eV on average (23% of those formation energies) and up to 1.0. A state with fewer than two unpaired electrons had our DFT code's light search for lower electronic states, and its standard one lowered none of 180 such states. In 139 defects, VASP's r²SCAN levels on the same structures differed by 0.02 eV on average (0.8% of the first layer's HSE06 gap). In 73 cases drawn at random, a wider search from another seed found a passivated form over 0.1 eV lower in r²SCAN for 21, by up to 3.44 eV (74% of its binding energy). In 69 cases, VASP's r²SCAN binding energy on the same structures differed by 0.03 eV on average (0.5%).", "notes": ["In HSE06's charge +3 the passivant has left the vacancy's neighbours, and bonds only to N271 and N284. That charge's energies and levels are those of the open vacancy with the passivant beside it.", "In HSE06's charge +2 the passivant has left the vacancy's neighbours, and bonds only to N284 and N285. That charge's energies and levels are those of the open vacancy with the passivant beside it.", "In HSE06's charge +1 the passivant has left the vacancy's neighbours, and bonds only to N284 and N285. That charge's energies and levels are those of the open vacancy with the passivant beside it.", "The lone interstitial: In HSE06's charge +1 it brings the new bond N245–H293. In HSE06's charge −1 it brings the new bonds H164–N175 and Si224–H293. In HSE06's charge 0 the defect's rebonding has left Si196 short of a bond, about 7 Å away and 0.7 Å into the amorphous Si₃N₄ from interface 2, the N face, (000-1), of Al₀.₂₅Ga₀.₇₅N under Si₃N₄. In HSE06's charge 0 the defect's rebonding has left Si224 short of a bond, about 4 Å away and 2.4 Å into the amorphous Si₃N₄ from interface 2, the N face, (000-1), of Al₀.₂₅Ga₀.₇₅N under Si₃N₄. In charge 0 an unpaired electron is centred there. A carrier on such an atom counts as staying at the defect, but the place given and the model of the images don't follow it there. In HSE06's charge −1 one of the stack's own H atoms has left its bond (N6–H164), which makes another defect. Its energy and levels include that reaction.", "In HSE06 the valence band of amorphous Si₃N₄ reaches into the gap of Al₀.₂₅Ga₀.₇₅N, to 0.54 eV, so a level or a Fermi level under that lies in that band.", "Bare: In HSE06 these atoms have left their sites in the clean stack, by up to 2.3 Å: in charge +3, +2, +1 and −1, Si213; in charge 0, Si205 and Si213. The energies and levels of such a charge include that rearrangement.", "Bare: In HSE06's charge +3 the defect's rebonding has left Si227 short of a bond, about 4 Å away and 4.2 Å into the amorphous Si₃N₄ from interface 2, the N face, (000-1), of Al₀.₂₅Ga₀.₇₅N under Si₃N₄. A carrier on such an atom counts as staying at the defect, but the place given and the model of the images don't follow it there. ", "Bare: A level within about 1 eV of an edge of amorphous Si₃N₄ may be that of a carrier which the glass traps by itself, beside the defect.", "With the passivant: In HSE06 these atoms have left their sites in the clean stack, by up to 1.9 Å: in charge +3, Si213; in charge +2 and +1, Si205 and Si213; in charge 0 and −1, Si205, Si213, Si224 and Si234. The energies and levels of such a charge include that rearrangement.", "With the passivant: In HSE06's charge 0 and −1 the defect's rebonding has left Si224 short of a bond, about 4 Å away and 2.6 Å into the amorphous Si₃N₄ from interface 2, the N face, (000-1), of Al₀.₂₅Ga₀.₇₅N under Si₃N₄. In charge 0 an unpaired electron is centred there. A carrier on such an atom counts as staying at the defect, but the place given and the model of the images don't follow it there. ", "With the passivant: A level within about 1 eV of an edge of amorphous Si₃N₄ may be that of a carrier which the glass traps by itself, beside the defect.", "With the passivant: At a level outside the gap of Al₀.₂₅Ga₀.₇₅N, one of the two charges would in time give its carrier to those bands. It stays at the defect here, since this thin cell's gap is wider or its own atoms hold it.", "The interstitial H that some binding energies count from isn't at the named place in every charge. In HSE06 its charge −1 lies 3.3 Å into the amorphous Si₃N₄."], "conventions": "Edges, levels and orbitals count from each functional's own valence edge of Al₀.₂₅Ga₀.₇₅N, where that layer comes nearest to the bare defect, though a lone interstitial inside that layer counts from the edge at its own place. A built-in field makes that edge vary with depth, which moves any energy that changes the charge. A binding energy is what it takes to remove the passivant, and a reaction energy is negative where passivation gives energy off. An energy at an edge or at mid-gap has the Fermi level there in Al₀.₂₅Ga₀.₇₅N, and each defect in its lowest held charge. Atoms keep their numbers in the clean stack, added ones follow those, and z runs across the layers. Each near atom is at its periodic image nearest the defect, so a bond may cross the cell's edge. An IAO charge is an atom's charge in our DFT code's intrinsic atomic orbitals.", "band_edges_eV": {"HSE06": {"Al₀.₂₅Ga₀.₇₅N": {"valence": 0.0, "conduction": 3.72}, "amorphous Si₃N₄": {"valence": 0.54, "conduction": 4.98}}, "HISS": {"Al₀.₂₅Ga₀.₇₅N": {"valence": 0.0, "conduction": 4.6}, "amorphous Si₃N₄": {"valence": 0.48, "conduction": 5.75}}, "TASK": {"Al₀.₂₅Ga₀.₇₅N": {"valence": 0.0, "conduction": 3.68}, "amorphous Si₃N₄": {"valence": 0.61, "conduction": 5.12}}, "r²SCAN": {"Al₀.₂₅Ga₀.₇₅N": {"valence": 0.0, "conduction": 2.9}, "amorphous Si₃N₄": {"valence": 0.62, "conduction": 4.17}}, "G₀W₀ from HSE06, in the bulk crystal, on HSE06's scale, with no like correction to the defect's levels": {"known_error": "G₀W₀'s edges aren't shown to be better than the hybrids'. It has no vertex terms or vibrations, its gap of Si is 1.41 eV, or 26% over the 1.12 measured at room temperature, and a start from r²SCAN made seven crystals' gaps 6 to 15% narrower.", "Al₀.₂₅Ga₀.₇₅N": {"valence": -0.83, "conduction": 3.66}}}, "binding_energy_eV": {"against 2 free H atoms": {"with both in charge +3": {"HSE06": 6.67, "HISS": 7.08, "r²SCAN": 6.76}, "with both in charge +1": {"HSE06": 5.39, "HISS": 5.45, "r²SCAN": 5.31}, "at the valence edge": {"HSE06": 6.67, "HISS": 7.08, "r²SCAN": 6.76}, "at mid-gap": {"HSE06": 5.54, "HISS": 5.62, "r²SCAN": 5.43}, "at the conduction edge": {"HISS": 2.99, "r²SCAN": 4.32}}, "against 2 separate atoms of interstitial H, as found at one place 5.7 Å into the amorphous Si₃N₄": {"at the valence edge, where HSE06 gives that the charge +1": {"HSE06": -2.09, "r²SCAN": -1.05}, "at mid-gap, where HSE06 gives that the charge +1": {"HSE06": 0.5, "r²SCAN": 0.52}, "at the conduction edge, where HSE06 gives that the charge −1": {"HSE06": -2.62}}}, "reaction_energy_at_mid-gap_eV": {"exchanging atoms with H₂ molecules": {"HSE06": -1.01, "HISS": -1.1, "r²SCAN": -0.76}}, "effect on the gap of Al₀.₂₅Ga₀.₇₅N": {"bare, it has a deep level in the gap; with the passivant, it has a deep level in the gap, but in charge +3, +2 and +1 the passivant has left the vacancy": ["HSE06", "HISS", "TASK", "r²SCAN"]}, "lowest_held_charges_as_the_Fermi_level_rises_through_that_gap": {"bare": {"HSE06": ["+3", "+1", "0", "−1"], "HISS": ["+3", "+1", "0", "−1"], "TASK": ["+3", "+1", "0", "−1"], "r²SCAN": ["+3", "+1", "0", "−1"]}, "passivated": {"HSE06": ["+3", "+2", "+1"], "HISS": ["+3", "+2", "+1"], "TASK": ["+3", "+2", "+1"], "r²SCAN": ["+3", "+2", "+1"]}}, "charge_transition_levels_eV": {"bare": {"+3/+1": {"HSE06": 1.08, "HISS": 1.32, "TASK": 0.58, "r²SCAN": 0.5}, "+1/0": {"HSE06": 2.62, "HISS": 3.03, "TASK": 2.25, "r²SCAN": 2.04}, "0/−1": {"HSE06": 3.21, "HISS": 3.72, "TASK": 3.17, "r²SCAN": 2.77}}, "passivated": {"+3/+2": {"HSE06": 1.42, "HISS": 1.79, "TASK": 1.13, "r²SCAN": 0.87}, "+2/+1": {"HSE06": 2.01, "HISS": 2.47, "TASK": 1.75, "r²SCAN": 1.57}, "0/−1, which are never the lowest together in HSE06": {"HSE06": 3.75, "HISS": 4.29, "TASK": 3.63, "r²SCAN": 3.25}}}, "agreement_of_the_functionals": {"spread_of_the_binding_energy_at_mid-gap": "0.19 eV, or 3% of HSE06's binding energy", "all_give_the_reaction_with_the_elements_one_sign": true}, "bare_at_mid-gap_in_HSE06": [{"charge": "+1", "net_spin_moment_mu_B": 0, "atoms": [{"atom": "Si217", "bonds_angstrom": {"N289": 1.729, "N278": 1.741, "N270": 1.755, "N241": 1.879}, "bond_angles_degrees": [90.6, 102.4, 105.6, 112.7, 115.8, 126.9], "iao_charge": 1.45, "iao_charge_in_the_clean_stack": 1.45}, {"atom": "Si213", "bonds_angstrom": {"N285": 1.636, "N269": 1.66, "Si205": 2.258}, "bond_angles_degrees": [110.2, 111.7, 129.6], "iao_charge": 1.04, "iao_charge_in_the_clean_stack": 1.44}, {"atom": "Si205", "bonds_angstrom": {"N239": 1.706, "N265": 1.718, "Si213": 2.258}, "bond_angles_degrees": [91.2, 93.1, 106.8, 110.4, 116.8, 138.4], "iao_charge": 1.21, "iao_charge_in_the_clean_stack": 1.47}, {"atom": "N269", "bonds_angstrom": {"Si213": 1.66, "Si218": 1.764, "Si234": 1.81}, "bond_angles_degrees": [108.0, 115.8, 136.1], "iao_charge": -1.03, "iao_charge_in_the_clean_stack": -1.09}, {"atom": "N285", "bonds_angstrom": {"Si213": 1.636, "Si197": 1.759, "Si229": 1.799}, "bond_angles_degrees": [87.1, 124.2, 143.3], "iao_charge": -1.11, "iao_charge_in_the_clean_stack": -1.15}, {"atom": "N239", "bonds_angstrom": {"Si205": 1.706, "Si227": 1.756, "Si234": 1.764}, "bond_angles_degrees": [117.1, 118.2, 122.2], "iao_charge": -1.08, "iao_charge_in_the_clean_stack": -1.1}, {"atom": "N284", "bonds_angstrom": {"Si200": 1.642, "Si202": 1.658}, "bond_angles_degrees": [116.5], "iao_charge": -1.18, "iao_charge_in_the_clean_stack": -1.11}, {"atom": "Si215", "bonds_angstrom": {"N289": 1.705, "N272": 1.715, "N155": 1.82, "N238": 1.895}, "bond_angles_degrees": [102.7, 102.9, 107.9, 111.3, 115.9, 116.0], "iao_charge": 1.46, "iao_charge_in_the_clean_stack": 1.48}], "distances_across_the_defect_angstrom": {"Si213–Si205": 2.26, "Si217–Si213": 4.45, "Si217–Si205": 5.01}, "new_bonds_angstrom": {"Si205–N239": 1.71, "Si213–N285": 1.64, "Si215–N238": 1.9, "Si217–N278": 1.74, "Si227–N283": 1.7, "Si234–N269": 1.81}, "broken_bonds_angstrom": {"Si205–N269": 3.23, "Si205–N285": 3.53, "Si213–N239": 2.86, "Si213–N284": 3.26, "Si215–N278": 2.85, "Si227–N271": 3.5, "Si234–N283": 2.89}, "largest_move_of_a_host_atom_angstrom": {"within 5 Å": 2.01, "beyond": 0.44}, "localised_orbitals": [{"eV": 3.59, "spin": "both", "filling": 0.0, "share_on_the_near_atoms": 0.8, "largest_shares": {"Si213": 0.44, "N269": 0.08, "N285": 0.07}}], "included_correction_for_periodic_images_eV": 0.09}], "passivated_in_HSE06": [{"charge": "+3", "net_spin_moment_mu_B": 0, "atoms": [{"atom": "H293", "bonds_angstrom": {"N271": 1.027}, "iao_charge": 0.35}, {"atom": "H294", "bonds_angstrom": {"N284": 1.02}, "iao_charge": 0.31}, {"atom": "Si217", "bonds_angstrom": {"N278": 1.729, "N289": 1.749, "N270": 1.768, "N241": 1.846}, "bond_angles_degrees": [92.0, 103.0, 105.2, 111.3, 115.5, 127.2], "iao_charge": 1.45, "iao_charge_in_the_clean_stack": 1.45}, {"atom": "Si213", "bonds_angstrom": {"N285": 1.622, "N269": 1.658, "Si205": 2.241}, "bond_angles_degrees": [107.6, 115.0, 128.1], "iao_charge": 1.1, "iao_charge_in_the_clean_stack": 1.44}, {"atom": "Si205", "bonds_angstrom": {"N239": 1.696, "N265": 1.696, "N271": 1.753, "Si213": 2.241}, "bond_angles_degrees": [93.0, 96.1, 102.6, 106.1, 118.2, 142.3], "iao_charge": 1.17, "iao_charge_in_the_clean_stack": 1.47}, {"atom": "N269", "bonds_angstrom": {"Si213": 1.658, "Si218": 1.792, "Si234": 1.804}, "bond_angles_degrees": [110.3, 113.5, 134.9], "iao_charge": -1.03, "iao_charge_in_the_clean_stack": -1.09}, {"atom": "N285", "bonds_angstrom": {"Si213": 1.622, "Si197": 1.765, "Si229": 1.815}, "bond_angles_degrees": [86.8, 122.8, 144.5], "iao_charge": -1.1, "iao_charge_in_the_clean_stack": -1.15}, {"atom": "N239", "bonds_angstrom": {"Si205": 1.696, "Si234": 1.776, "Si227": 1.777}, "bond_angles_degrees": [114.9, 119.2, 121.7], "iao_charge": -1.07, "iao_charge_in_the_clean_stack": -1.1}], "distances_across_the_defect_angstrom": {"Si213–Si205": 2.24, "Si217–Si213": 4.4, "Si217–Si205": 5.0}, "new_bonds_angstrom": {"H160–Si201": 1.77, "Si205–N239": 1.7, "Si205–N271": 1.75, "Si213–N285": 1.62, "Si215–N238": 1.9, "Si217–N278": 1.73, "Si227–N283": 1.69, "Si234–N269": 1.8, "N271–H293": 1.03, "N284–H294": 1.02}, "broken_bonds_angstrom": {"Si205–N269": 3.17, "Si205–N285": 3.48, "Si213–N239": 2.88, "Si213–N284": 3.45, "Si215–N278": 2.83, "Si227–N271": 3.44, "Si234–N283": 2.83}, "largest_move_of_a_host_atom_angstrom": {"within 5 Å": 1.96, "beyond": 0.42}, "localised_orbitals": [{"eV": 2.57, "spin": "both", "filling": 0.0, "share_on_the_near_atoms": 0.78, "largest_shares": {"Si213": 0.44, "Si205": 0.09, "N269": 0.08}}, {"eV": 3.78, "spin": "both", "filling": 0.0, "share_on_the_near_atoms": 0.48, "largest_shares": {"Si205": 0.15, "Si213": 0.13, "N271": 0.03, "N285": 0.03}}], "included_correction_for_periodic_images_eV": 0.94}, {"charge": "+2", "net_spin_moment_mu_B": 1, "atoms": [{"atom": "H293", "bonds_angstrom": {"N284": 1.02}, "iao_charge": 0.31}, {"atom": "H294", "bonds_angstrom": {"N285": 1.033}, "iao_charge": 0.32}, {"atom": "Si217", "bonds_angstrom": {"N278": 1.739, "N289": 1.75, "N270": 1.752, "N241": 1.844}, "bond_angles_degrees": [90.6, 102.2, 106.5, 111.2, 115.9, 127.4], "iao_charge": 1.46, "iao_charge_in_the_clean_stack": 1.45}, {"atom": "Si213", "bonds_angstrom": {"N269": 1.751, "N285": 1.839, "Si205": 2.313}, "bond_angles_degrees": [92.1, 100.5, 110.0], "iao_charge": 0.62, "iao_charge_in_the_clean_stack": 1.44}, {"atom": "Si205", "bonds_angstrom": {"N271": 1.668, "N239": 1.718, "N265": 1.718, "Si213": 2.313}, "bond_angles_degrees": [96.2, 102.5, 106.1, 108.3, 115.5, 128.7], "iao_charge": 1.2, "iao_charge_in_the_clean_stack": 1.47}, {"atom": "N269", "bonds_angstrom": {"Si213": 1.751, "Si218": 1.76, "Si234": 1.772}, "bond_angles_degrees": [110.3, 115.6, 134.2], "iao_charge": -1.05, "iao_charge_in_the_clean_stack": -1.09}, {"atom": "N285", "bonds_angstrom": {"H294": 1.033, "Si197": 1.829, "Si213": 1.839, "Si229": 1.869}, "bond_angles_degrees": [84.8, 95.1, 96.4, 109.0, 109.8, 157.1], "iao_charge": -0.94, "iao_charge_in_the_clean_stack": -1.15}, {"atom": "N239", "bonds_angstrom": {"Si205": 1.718, "Si234": 1.753, "Si227": 1.762}, "bond_angles_degrees": [116.6, 119.4, 120.7], "iao_charge": -1.08, "iao_charge_in_the_clean_stack": -1.1}], "distances_across_the_defect_angstrom": {"Si213–Si205": 2.31, "Si217–Si213": 3.99, "Si217–Si205": 4.98}, "new_bonds_angstrom": {"Si205–N239": 1.72, "Si205–N271": 1.67, "Si213–N285": 1.84, "Si215–N238": 1.91, "Si217–N278": 1.74, "Si227–N283": 1.7, "Si234–N269": 1.77, "N284–H293": 1.02, "N285–H294": 1.03}, "broken_bonds_angstrom": {"Si205–N269": 3.14, "Si205–N285": 3.41, "Si213–N239": 3.03, "Si213–N284": 3.18, "Si215–N278": 2.84, "Si227–N271": 3.47, "Si234–N283": 2.85}, "largest_move_of_a_host_atom_angstrom": {"within 5 Å": 1.93, "beyond": 0.44}, "hirshfeld_spins": {"Si213": 0.53}, "hyperfine_couplings_MHz": [{"atom": "Si213", "isotope": "Si-29", "isotropic": -498.7, "principal_values": [-645.6, -427.2, -423.3]}, {"atom": "Si205", "isotope": "Si-29", "isotropic": -120.8, "principal_values": [-145.9, -108.4, -108.1]}, {"atom": "N285", "isotope": "N-14", "isotropic": 21.5, "principal_values": [19.3, 19.7, 25.4]}, {"atom": "N241", "isotope": "N-14", "isotropic": 18.3, "principal_values": [15.6, 15.7, 23.7]}], "localised_orbitals": [{"eV": 0.41, "spin": "up", "filling": 1.0, "share_on_the_near_atoms": 0.66, "largest_shares": {"Si213": 0.4, "N241": 0.1, "Si205": 0.08, "N269": 0.07}}, {"eV": 2.61, "spin": "down", "filling": 0.0, "share_on_the_near_atoms": 0.73, "largest_shares": {"Si213": 0.47, "Si205": 0.08}}], "included_correction_for_periodic_images_eV": 0.42, "near_atoms_angstrom": {"Si213": [-0.77, -0.42, -0.94], "Si205": [-0.28, -1.42, 1.09], "N271": [1.01, -1.13, 2.11], "N285": [-2.57, -0.06, -1.05], "N269": [-0.93, -1.84, -1.96], "N265": [-1.7, -1.1, 2.01], "N268": [0.7, 1.89, 2.09], "H182": [-1.93, 2.28, 0.58], "N239": [-0.14, -3.02, 0.48], "N241": [0.56, 2.49, -1.95], "H294": [-2.88, -1.04, -1.17], "N284": [1.89, -1.86, -1.93], "Si217": [2.25, 2.16, -1.29], "N247": [3.29, -0.66, 0.34], "N181": [-1.51, 3.11, 0.17], "Si212": [2.67, -1.3, 1.84], "Si202": [3.18, -0.9, -1.32], "N289": [2.91, 0.68, -1.95], "N270": [2.77, 2.23, 0.39], "Si234": [-0.56, -3.39, -1.18], "Si216": [-2.12, 0.32, 2.95], "H293": [1.83, -2.81, -1.56], "Si229": [-2.93, 0.9, -2.61], "N292": [-2.17, 2.05, 2.75], "Si218": [-1.47, -1.38, -3.57], "Si197": [-4.2, 0.56, -0.49], "Si227": [-0.11, -4.37, 1.61], "N278": [2.92, 3.37, -2.34]}}, {"charge": "+1", "net_spin_moment_mu_B": 0, "atoms": [{"atom": "H293", "bonds_angstrom": {"N284": 1.019}, "iao_charge": 0.31}, {"atom": "H294", "bonds_angstrom": {"N285": 1.026}, "iao_charge": 0.32}, {"atom": "Si217", "bonds_angstrom": {"N289": 1.75, "N270": 1.75, "N278": 1.752, "N241": 1.82}, "bond_angles_degrees": [89.4, 101.7, 107.0, 113.4, 114.7, 127.0], "iao_charge": 1.46, "iao_charge_in_the_clean_stack": 1.45}, {"atom": "Si213", "bonds_angstrom": {"N269": 1.852, "N285": 1.932, "Si205": 2.336}, "bond_angles_degrees": [86.6, 92.6, 99.9], "iao_charge": 0.21, "iao_charge_in_the_clean_stack": 1.44}, {"atom": "Si205", "bonds_angstrom": {"N271": 1.7, "N239": 1.734, "N265": 1.744, "Si213": 2.336}, "bond_angles_degrees": [102.1, 102.4, 105.0, 107.9, 113.0, 126.6], "iao_charge": 1.14, "iao_charge_in_the_clean_stack": 1.47}, {"atom": "N269", "bonds_angstrom": {"Si218": 1.732, "Si234": 1.741, "Si213": 1.852}, "bond_angles_degrees": [105.9, 119.9, 134.2], "iao_charge": -1.05, "iao_charge_in_the_clean_stack": -1.09}, {"atom": "N285", "bonds_angstrom": {"H294": 1.026, "Si197": 1.793, "Si229": 1.849, "Si213": 1.932}, "bond_angles_degrees": [85.3, 98.1, 98.3, 101.4, 113.1, 158.1], "iao_charge": -0.93, "iao_charge_in_the_clean_stack": -1.15}, {"atom": "N239", "bonds_angstrom": {"Si205": 1.734, "Si227": 1.747, "Si234": 1.748}, "bond_angles_degrees": [116.5, 117.5, 122.9], "iao_charge": -1.09, "iao_charge_in_the_clean_stack": -1.1}], "distances_across_the_defect_angstrom": {"Si213–Si205": 2.34, "Si217–Si213": 3.81, "Si217–Si205": 4.94}, "new_bonds_angstrom": {"Si205–N239": 1.73, "Si205–N271": 1.7, "Si213–N285": 1.93, "Si215–N238": 1.92, "Si217–N278": 1.75, "Si227–N283": 1.7, "Si234–N269": 1.74, "N284–H293": 1.02, "N285–H294": 1.03}, "broken_bonds_angstrom": {"Si205–N269": 3.05, "Si205–N285": 3.28, "Si213–N239": 3.19, "Si213–N284": 3.13, "Si215–N278": 2.84, "Si227–N271": 3.45, "Si234–N283": 2.88}, "largest_move_of_a_host_atom_angstrom": {"within 5 Å": 1.85, "beyond": 0.31}, "localised_orbitals": [{"eV": 1.57, "spin": "both", "filling": 1.0, "share_on_the_near_atoms": 0.72, "largest_shares": {"Si213": 0.44, "Si205": 0.1, "N241": 0.08}}], "included_correction_for_periodic_images_eV": 0.09}, {"charge": "0", "net_spin_moment_mu_B": 1, "atoms": [{"atom": "H293", "bonds_angstrom": {"Si213": 1.469}, "iao_charge": -0.18}, {"atom": "H294", "bonds_angstrom": {"N265": 1.024}, "iao_charge": 0.32}, {"atom": "Si217", "bonds_angstrom": {"N270": 1.733, "N278": 1.736, "N289": 1.758, "N241": 1.815}, "bond_angles_degrees": [90.0, 103.3, 107.2, 110.8, 114.7, 127.7], "iao_charge": 1.46, "iao_charge_in_the_clean_stack": 1.45}, {"atom": "Si213", "bonds_angstrom": {"H293": 1.469, "N271": 1.664, "N239": 1.712, "N265": 1.776}, "bond_angles_degrees": [96.4, 105.6, 109.2, 114.9, 114.9, 115.8], "iao_charge": 1.24, "iao_charge_in_the_clean_stack": 1.44}, {"atom": "Si205", "bonds_angstrom": {"N285": 1.676, "N245": 1.754, "N269": 1.78, "N265": 1.93}, "bond_angles_degrees": [94.1, 98.4, 106.7, 112.2, 118.4, 124.5], "iao_charge": 1.46, "iao_charge_in_the_clean_stack": 1.47}, {"atom": "Si224", "bonds_angstrom": {"N175": 1.774, "N288": 1.853, "Si216": 2.62}, "bond_angles_degrees": [90.3, 110.6, 132.3], "iao_charge": 0.54, "iao_charge_in_the_clean_stack": 1.43}, {"atom": "N269", "bonds_angstrom": {"Si205": 1.78, "Si218": 1.811, "Si234": 1.822}, "bond_angles_degrees": [117.2, 117.2, 125.2], "iao_charge": -1.03, "iao_charge_in_the_clean_stack": -1.09}, {"atom": "N284", "bonds_angstrom": {"Si200": 1.707, "Si202": 1.749, "Si234": 1.776}, "bond_angles_degrees": [106.7, 114.2, 139.0], "iao_charge": -1.11, "iao_charge_in_the_clean_stack": -1.11}], "distances_across_the_defect_angstrom": {"Si213–Si205": 2.8, "Si217–Si213": 4.45, "Si217–Si205": 5.72}, "new_bonds_angstrom": {"N185–Si194": 2.02, "Si205–N245": 1.75, "Si213–N265": 1.78, "Si213–N271": 1.66, "Si213–H293": 1.47, "Si215–N238": 1.94, "Si217–N278": 1.74, "Si220–N256": 2.01, "Si227–N283": 1.72, "Si234–N269": 1.82, "Si234–N284": 1.78, "N265–H294": 1.02}, "broken_bonds_angstrom": {"Si213–N269": 3.02, "Si213–N284": 3.24, "Si215–N278": 2.81, "Si224–N245": 3.56, "Si224–N265": 3.19, "Si227–N271": 3.33, "Si234–N283": 3.3, "Si234–N286": 2.95}, "largest_move_of_a_host_atom_angstrom": {"within 5 Å": 1.9, "beyond": 0.95}, "hirshfeld_spins": {"Si224": 0.51, "Si216": 0.12}, "hyperfine_couplings_MHz": [{"atom": "Si224", "isotope": "Si-29", "isotropic": -419.7, "principal_values": [-538.2, -366.0, -354.9]}, {"atom": "Si216", "isotope": "Si-29", "isotropic": -275.1, "principal_values": [-302.8, -261.9, -260.6]}, {"atom": "N288", "isotope": "N-14", "isotropic": 21.6, "principal_values": [17.9, 18.5, 28.5]}, {"atom": "N171", "isotope": "N-14", "isotropic": 19.7, "principal_values": [17.8, 18.0, 23.5]}], "localised_orbitals": [{"eV": 2.46, "spin": "up", "filling": 1.0, "share_on_the_near_atoms": 0.71, "largest_shares": {"Si224": 0.41, "Si216": 0.13, "N288": 0.08}}], "included_correction_for_periodic_images_eV": -0.03}, {"charge": "−1", "net_spin_moment_mu_B": 0, "atoms": [{"atom": "H293", "bonds_angstrom": {"Si213": 1.472}, "iao_charge": -0.19}, {"atom": "H294", "bonds_angstrom": {"N265": 1.023}, "iao_charge": 0.32}, {"atom": "Si217", "bonds_angstrom": {"N270": 1.725, "N278": 1.739, "N289": 1.761, "N241": 1.815}, "bond_angles_degrees": [89.9, 103.0, 107.5, 110.5, 114.8, 127.9], "iao_charge": 1.46, "iao_charge_in_the_clean_stack": 1.45}, {"atom": "Si213", "bonds_angstrom": {"H293": 1.472, "N271": 1.663, "N239": 1.712, "N265": 1.763}, "bond_angles_degrees": [96.8, 106.4, 108.6, 114.1, 115.0, 115.8], "iao_charge": 1.25, "iao_charge_in_the_clean_stack": 1.44}, {"atom": "Si205", "bonds_angstrom": {"N285": 1.681, "N245": 1.752, "N269": 1.788, "N265": 1.883}, "bond_angles_degrees": [96.1, 98.0, 106.9, 113.0, 117.6, 123.6], "iao_charge": 1.47, "iao_charge_in_the_clean_stack": 1.47}, {"atom": "N269", "bonds_angstrom": {"Si205": 1.788, "Si218": 1.801, "Si234": 1.824}, "bond_angles_degrees": [116.4, 117.5, 125.8], "iao_charge": -1.04, "iao_charge_in_the_clean_stack": -1.09}, {"atom": "N284", "bonds_angstrom": {"Si200": 1.703, "Si202": 1.749, "Si234": 1.777}, "bond_angles_degrees": [107.0, 114.6, 138.3], "iao_charge": -1.11, "iao_charge_in_the_clean_stack": -1.11}, {"atom": "Si215", "bonds_angstrom": {"N289": 1.7, "N272": 1.709, "N155": 1.811, "N238": 1.942}, "bond_angles_degrees": [100.6, 104.1, 110.6, 111.4, 114.5, 115.9], "iao_charge": 1.45, "iao_charge_in_the_clean_stack": 1.48}], "distances_across_the_defect_angstrom": {"Si213–Si205": 2.79, "Si217–Si213": 4.46, "Si217–Si205": 5.7}, "new_bonds_angstrom": {"N185–Si194": 2.02, "Si205–N245": 1.75, "Si213–N265": 1.76, "Si213–N271": 1.66, "Si213–H293": 1.47, "Si215–N238": 1.94, "Si217–N278": 1.74, "Si220–N256": 1.93, "Si227–N283": 1.73, "Si234–N269": 1.82, "Si234–N284": 1.78, "N265–H294": 1.02}, "broken_bonds_angstrom": {"Si213–N269": 3.04, "Si213–N284": 3.25, "Si215–N278": 2.81, "Si224–N245": 3.9, "Si224–N265": 3.35, "Si227–N271": 3.34, "Si234–N283": 3.3, "Si234–N286": 2.96}, "largest_move_of_a_host_atom_angstrom": {"within 5 Å": 1.91, "beyond": 0.94}, "included_correction_for_periodic_images_eV": 0.07}], "hydrogen's_vibrations_in_r²SCAN": {"charge": "+1", "stretches_with_only_that_bond's_atoms_moving_per_cm": [{"bond": "N285–H294", "length_angstrom": 1.028, "with_H": {"harmonic": 3310, "anharmonic_fundamental": 3134}, "with_D": {"harmonic": 2418, "anharmonic_fundamental": 2324}}], "harmonic_modes_of_its_H_with_all_other_atoms_held_per_cm": [701, 889, 1118, 1125, 3211, 3254], "their_zero_point_energy_eV": {"H": 0.638, "D": 0.452}}, "higher_forms_with_the_passivant": {"charge +3": {"r²SCAN": [{"eV_higher": 0.24, "net_spin_moment_mu_B": 0, "new_bonds_angstrom": {"H160–Si201": 1.82, "Si205–H293": 1.48, "Si213–N236": 1.78, "Si215–N238": 1.93, "Si217–N278": 1.74, "Si227–N252": 1.71, "Si234–N288": 1.74, "N271–H294": 1.04}, "broken_bonds_angstrom": {"Si215–N278": 2.84, "Si227–N288": 3.2, "Si230–N252": 3.42, "Si234–N236": 2.98}}, {"eV_higher": 0.36, "net_spin_moment_mu_B": 0, "new_bonds_angstrom": {"H160–Si201": 1.56, "Si205–H294": 1.5, "Si213–N236": 1.78, "Si217–N278": 1.73, "Si227–N252": 1.72, "Si234–N288": 1.74, "N268–H293": 1.01}, "broken_bonds_angstrom": {"Ga137–H160": 1.96, "Si201–N278": 2.47, "Si222–N268": 2.88, "Si227–N288": 3.22, "Si230–N252": 3.71, "Si234–N236": 2.98}}, {"eV_higher": 0.42, "net_spin_moment_mu_B": 0, "new_bonds_angstrom": {"H160–Si201": 1.79, "Si205–N239": 1.71, "Si205–N271": 1.64, "Si213–N285": 1.71, "Si215–N238": 1.89, "Si217–N278": 1.73, "Si227–N283": 1.71, "Si234–N269": 1.83, "N284–H293": 1.02, "N285–H294": 1.05}, "broken_bonds_angstrom": {"Si205–N269": 3.24, "Si205–N285": 3.53, "Si213–N239": 2.83, "Si213–N284": 3.37, "Si215–N278": 2.84, "Si227–N271": 3.49, "Si234–N283": 2.83}}, {"eV_higher": 0.51, "net_spin_moment_mu_B": 0, "new_bonds_angstrom": {"H160–Si201": 1.75, "Si205–N239": 1.71, "Si205–N271": 1.64, "Si213–N285": 1.77, "Si215–N238": 1.9, "Si217–N278": 1.73, "Si227–N283": 1.71, "Si234–N269": 1.81, "N284–H293": 1.02, "N285–H294": 1.04}, "broken_bonds_angstrom": {"Si205–N269": 3.24, "Si205–N285": 3.57, "Si213–N239": 2.89, "Si213–N284": 3.29, "Si215–N278": 2.84, "Si227–N271": 3.46, "Si234–N283": 2.82}}, {"eV_higher": 0.67, "net_spin_moment_mu_B": 0, "new_bonds_angstrom": {"H160–Si201": 1.55, "N177–Si217": 2.1, "Si205–H293": 1.48, "Si213–N236": 1.81, "Si217–N278": 1.72, "Si227–N252": 1.7, "Si234–N288": 1.74, "N271–H294": 1.05}, "broken_bonds_angstrom": {"Si201–N278": 2.61, "Si227–N288": 3.2, "Si230–N252": 3.43, "Si234–N236": 2.97}}, {"eV_higher": 0.78, "net_spin_moment_mu_B": 0, "new_bonds_angstrom": {"H160–Si201": 1.76, "Si205–N239": 1.7, "Si205–N271": 1.75, "Si213–N285": 1.63, "Si215–N238": 1.89, "Si217–N278": 1.73, "Si227–N283": 1.7, "Si234–N269": 1.77, "N236–H294": 1.04, "N271–H293": 1.03}, "broken_bonds_angstrom": {"Si205–N269": 3.16, "Si205–N285": 3.48, "Si213–N239": 2.93, "Si213–N284": 3.34, "Si215–N278": 2.86, "Si227–N271": 3.4, "Si234–N283": 2.91}}, {"eV_higher": 1.6, "net_spin_moment_mu_B": 0, "new_bonds_angstrom": {"H160–Si201": 1.75, "Si205–N239": 1.7, "Si205–N271": 1.64, "Si213–N285": 1.72, "Si215–N238": 1.87, "Si217–N278": 1.71, "Si220–N256": 2.19, "Si227–N283": 1.71, "Si234–N269": 1.85, "N241–H294": 1.02, "N285–H293": 1.04}, "broken_bonds_angstrom": {"Si205–N269": 3.27, "Si205–N285": 3.54, "Si213–N239": 2.81, "Si213–N284": 3.12, "Si215–N278": 2.88, "Si227–N271": 3.49, "Si234–N283": 2.89}}, {"eV_higher": 1.72, "net_spin_moment_mu_B": 0, "new_bonds_angstrom": {"H160–Si201": 1.55, "N177–Si217": 2.03, "Si213–N236": 1.8, "Si217–N278": 1.72, "Si227–N252": 1.72, "Si234–N288": 1.74, "H293–H294": 0.76}, "broken_bonds_angstrom": {"Si201–N278": 2.6, "Si227–N288": 3.21, "Si230–N252": 3.53, "Si234–N236": 2.96}}, {"eV_higher": 1.95, "net_spin_moment_mu_B": 0, "new_bonds_angstrom": {"H160–Si201": 1.55, "N173–Si212": 1.78, "N177–Si217": 2.14, "Si205–H293": 1.48, "Si213–N236": 1.82, "Si217–N278": 1.73, "Si234–N288": 1.77, "N247–H294": 1.02}, "broken_bonds_angstrom": {"Si201–N278": 2.57, "Si212–N247": 2.91, "Si227–N288": 2.65, "Si234–N236": 2.94}}, {"eV_higher": 2.17, "net_spin_moment_mu_B": 0, "new_bonds_angstrom": {"H160–Si201": 1.56, "N177–Si217": 2.01, "Si205–N245": 1.88, "Si213–H293": 1.48, "Si217–N278": 1.74, "N265–H294": 1.04}, "broken_bonds_angstrom": {"Si201–N278": 2.46}}, {"eV_higher": 2.54, "net_spin_moment_mu_B": 0, "new_bonds_angstrom": {"H160–Si201": 1.54, "N177–Si217": 1.75, "Si205–H293": 1.49, "Si213–N236": 1.77, "Si217–N278": 1.69, "Si223–N250": 2.0, "Si234–N288": 1.84, "N247–H294": 1.04}, "broken_bonds_angstrom": {"Ga137–H160": 1.97, "N177–Si223": 2.65, "Si201–N278": 2.63, "Si217–N289": 2.73, "Si234–N236": 2.89}}, {"eV_higher": 2.92, "net_spin_moment_mu_B": 0, "new_bonds_angstrom": {"H160–Si201": 1.53, "N177–Si217": 2.16, "Si205–N245": 1.89, "Si217–N278": 1.75, "Si217–H294": 1.47, "N241–H293": 1.01}, "broken_bonds_angstrom": {"Si201–N278": 2.77, "Si217–N241": 3.04}}]}, "charge +2": {"r²SCAN": [{"eV_higher": 0.18, "net_spin_moment_mu_B": 1, "new_bonds_angstrom": {"Si205–N239": 1.71, "Si205–N271": 1.79, "Si213–N285": 1.71, "Si215–N238": 1.9, "Si217–N278": 1.74, "Si227–N283": 1.69, "Si234–N269": 1.75, "N271–H293": 1.03, "N284–H294": 1.02}, "broken_bonds_angstrom": {"Si205–N269": 3.06, "Si205–N285": 3.31, "Si213–N239": 3.08, "Si213–N284": 3.24, "Si215–N278": 2.84, "Si227–N271": 3.4, "Si234–N283": 2.87}}, {"eV_higher": 1.24, "net_spin_moment_mu_B": 1, "new_bonds_angstrom": {"Si205–H293": 1.48, "Si213–N236": 1.78, "Si215–N238": 1.93, "Si217–N278": 1.74, "Si227–N252": 1.69, "Si234–N288": 1.74, "N271–H294": 1.04}, "broken_bonds_angstrom": {"Si215–N278": 2.83, "Si227–N288": 3.2, "Si230–N252": 3.38, "Si234–N236": 3.0}}, {"eV_higher": 2.01, "net_spin_moment_mu_B": 1, "new_bonds_angstrom": {"Si205–N239": 1.71, "Si205–N271": 1.68, "Si213–N285": 1.9, "Si215–N238": 1.9, "Si217–N278": 1.73, "Si227–N283": 1.7, "Si234–N269": 1.77, "N247–H294": 1.03, "N285–H293": 1.03}, "broken_bonds_angstrom": {"Si205–N269": 3.13, "Si205–N285": 3.36, "Si213–N239": 3.04, "Si213–N284": 2.84, "Si215–N278": 2.86, "Si227–N271": 3.49, "Si234–N283": 2.89}}, {"eV_higher": 2.37, "net_spin_moment_mu_B": 1, "new_bonds_angstrom": {"H160–Si201": 1.53, "Si205–N245": 1.9, "Si213–H294": 1.47, "Si217–N278": 1.73, "N241–H293": 1.01}, "broken_bonds_angstrom": {"Si201–N278": 3.05, "Si217–N241": 3.98}}, {"eV_higher": 2.65, "net_spin_moment_mu_B": 1, "new_bonds_angstrom": {"H160–Si201": 1.58, "N177–Si217": 1.9, "Si205–N245": 1.91, "Si213–H294": 1.47, "Si217–N278": 1.68, "N241–H293": 1.01}, "broken_bonds_angstrom": {"Si201–N278": 2.86, "Si217–N241": 3.19}}, {"eV_higher": 3.04, "net_spin_moment_mu_B": 1, "new_bonds_angstrom": {"H160–Si201": 1.56, "N173–Si212": 1.79, "N177–Si217": 2.08, "Si205–H293": 1.48, "Si213–N236": 1.83, "Si217–N278": 1.73, "Si234–N288": 1.74, "N247–H294": 1.02}, "broken_bonds_angstrom": {"Si201–N278": 2.56, "Si212–N247": 2.79, "Si227–N288": 2.69, "Si234–N236": 2.94}}, {"eV_higher": 3.16, "net_spin_moment_mu_B": 1, "new_bonds_angstrom": {"H160–Si201": 1.53, "N177–Si217": 2.2, "Si205–N245": 1.92, "Si217–N278": 1.75, "Si217–H294": 1.47, "N241–H293": 1.01}, "broken_bonds_angstrom": {"Si201–N278": 2.76, "Si217–N241": 3.05}}]}, "charge +1": {"r²SCAN": [{"eV_higher": 0.14, "net_spin_moment_mu_B": 0, "new_bonds_angstrom": {"Si205–N239": 1.75, "Si205–N271": 1.68, "Si213–N285": 1.66, "Si213–H294": 1.45, "Si215–N238": 1.9, "Si217–N278": 1.74, "Si227–N283": 1.71, "Si234–N269": 1.78, "N284–H293": 1.02}, "broken_bonds_angstrom": {"Si205–N269": 3.24, "Si205–N285": 3.56, "Si213–N239": 2.79, "Si213–N284": 3.69, "Si215–N278": 2.83, "Si227–N271": 3.46, "Si234–N283": 2.87}}, {"eV_higher": 0.17, "net_spin_moment_mu_B": 0, "new_bonds_angstrom": {"Si205–N239": 1.74, "Si205–N271": 1.71, "Si213–N285": 1.79, "Si215–N238": 1.91, "Si217–N278": 1.76, "Si227–N283": 1.7, "Si234–N269": 1.71, "N245–H294": 1.02, "N284–H293": 1.02}, "broken_bonds_angstrom": {"Si205–N269": 3.04, "Si205–N285": 3.24, "Si213–N239": 3.19, "Si213–N284": 3.22, "Si215–N278": 2.85, "Si227–N271": 3.42, "Si234–N283": 2.88}}, {"eV_higher": 0.41, "net_spin_moment_mu_B": 0, "new_bonds_angstrom": {"Si205–N239": 1.75, "Si205–N271": 1.7, "Si213–N285": 1.79, "Si215–N238": 1.93, "Si217–N278": 1.76, "Si227–N283": 1.71, "Si234–N269": 1.84, "N269–H294": 1.03, "N284–H293": 1.02}, "broken_bonds_angstrom": {"Si205–N269": 3.04, "Si205–N285": 3.27, "Si213–N239": 3.25, "Si213–N284": 3.2, "Si215–N278": 2.84, "Si227–N271": 3.42, "Si234–N283": 2.78}}, {"eV_higher": 0.69, "net_spin_moment_mu_B": 0, "new_bonds_angstrom": {"Si205–N239": 1.74, "Si205–N271": 1.7, "Si213–N285": 1.96, "Si215–N238": 1.9, "Si217–N278": 1.76, "Si227–N283": 1.71, "Si234–N269": 1.71, "N236–H293": 1.04, "N285–H294": 1.03}, "broken_bonds_angstrom": {"Si205–N269": 3.06, "Si205–N285": 3.28, "Si213–N239": 3.2, "Si213–N284": 3.06, "Si215–N278": 2.87, "Si227–N271": 3.41, "Si234–N283": 2.94}}, {"eV_higher": 0.76, "net_spin_moment_mu_B": 0, "new_bonds_angstrom": {"Si205–N239": 1.73, "Si205–N271": 1.84, "Si213–N285": 1.79, "Si215–N238": 1.91, "Si217–N278": 1.76, "Si227–N283": 1.69, "Si234–N269": 1.71, "N271–H293": 1.02, "N284–H294": 1.02}, "broken_bonds_angstrom": {"Si205–N269": 2.97, "Si205–N285": 3.18, "Si213–N239": 3.23, "Si213–N284": 3.2, "Si215–N278": 2.85, "Si227–N271": 3.39, "Si234–N283": 2.9}}, {"eV_higher": 0.86, "net_spin_moment_mu_B": 0, "new_bonds_angstrom": {"Si205–N239": 1.72, "Si205–N271": 1.79, "Si213–Si229": 2.46, "Si213–N285": 1.75, "Si215–N238": 1.93, "Si216–N285": 1.77, "Si217–N278": 1.74, "Si220–N256": 1.89, "Si227–N283": 1.69, "Si234–N269": 1.81, "N271–H294": 1.02, "N284–H293": 1.01}, "broken_bonds_angstrom": {"Si205–N269": 3.03, "Si205–N285": 2.87, "Si213–N239": 3.24, "Si213–N284": 3.56, "Si215–N278": 2.85, "Si216–N256": 2.86, "Si227–N271": 3.39, "Si229–N285": 2.93, "Si234–N283": 2.9}}, {"eV_higher": 0.97, "net_spin_moment_mu_B": 0, "new_bonds_angstrom": {"H160–Si201": 1.55, "Si205–N245": 1.86, "Si213–Si224": 2.35, "Si213–N265": 1.7, "Si217–N278": 1.73, "Si217–H294": 1.46, "Si227–N283": 1.68, "Si234–N269": 1.85, "Si234–N284": 1.99, "N241–H293": 1.01}, "broken_bonds_angstrom": {"Si201–N278": 2.77, "Si213–N269": 3.44, "Si213–N284": 3.94, "Si217–N241": 3.07, "Si224–N245": 3.28, "Si224–N265": 3.17, "Si227–N271": 3.5, "Si234–N283": 3.17}}, {"eV_higher": 1.19, "net_spin_moment_mu_B": 0, "new_bonds_angstrom": {"N185–Si194": 2.03, "Si205–N245": 1.76, "Si213–N265": 1.79, "Si213–N271": 1.67, "Si213–H293": 1.47, "Si215–N238": 1.93, "Si217–N278": 1.73, "Si220–N256": 2.17, "Si227–N283": 1.71, "Si234–N269": 1.83, "Si234–N284": 1.78, "N265–H294": 1.03}, "broken_bonds_angstrom": {"Si213–N269": 3.02, "Si213–N284": 3.25, "Si215–N278": 2.82, "Si224–N245": 3.15, "Si224–N265": 3.03, "Si227–N271": 3.33, "Si234–N283": 3.29, "Si234–N286": 2.93}}, {"eV_higher": 1.95, "net_spin_moment_mu_B": 0, "new_bonds_angstrom": {"Si205–N239": 1.72, "Si205–N271": 1.78, "Si213–Si229": 2.51, "Si213–N285": 1.73, "Si215–N238": 1.91, "Si216–N285": 1.77, "Si217–N278": 1.75, "Si220–N256": 1.89, "Si227–N283": 1.69, "Si234–N269": 1.95, "N269–H294": 1.03, "N271–H293": 1.02}, "broken_bonds_angstrom": {"Si205–N269": 3.1, "Si205–N285": 2.89, "Si213–N239": 3.35, "Si213–N284": 3.37, "Si215–N278": 2.84, "Si216–N256": 2.87, "Si227–N271": 3.38, "Si229–N285": 2.96, "Si234–N283": 2.99}}, {"eV_higher": 2.15, "net_spin_moment_mu_B": 0, "new_bonds_angstrom": {"H160–Si201": 1.57, "N177–Si217": 2.0, "Si205–N245": 1.81, "Si213–H294": 1.46, "Si216–Si224": 2.5, "Si217–N278": 1.74, "N265–H293": 1.02}, "broken_bonds_angstrom": {"Si201–N278": 2.47, "Si224–N245": 3.05, "Si224–N265": 3.0}}, {"eV_higher": 2.25, "net_spin_moment_mu_B": 0, "new_bonds_angstrom": {"H160–Si201": 1.57, "N177–Si217": 1.98, "Si205–H293": 1.47, "Si213–H294": 1.47, "Si217–N278": 1.74}, "broken_bonds_angstrom": {"Si201–N278": 2.5}}, {"eV_higher": 2.78, "net_spin_moment_mu_B": 0, "new_bonds_angstrom": {"Si205–N239": 1.72, "Si205–N271": 1.67, "Si213–Si229": 2.5, "Si213–N285": 1.91, "Si215–N238": 1.9, "Si216–N285": 1.93, "Si217–N278": 1.74, "Si220–N256": 1.88, "Si227–N283": 1.7, "Si234–N269": 1.81, "N247–H294": 1.04, "N285–H293": 1.05}, "broken_bonds_angstrom": {"Si205–N269": 3.09, "Si205–N285": 2.9, "Si213–N239": 3.21, "Si213–N284": 3.36, "Si215–N278": 2.86, "Si216–N256": 2.69, "Si227–N271": 3.49, "Si229–N285": 3.02, "Si234–N283": 2.96}}, {"eV_higher": 2.92, "net_spin_moment_mu_B": 0, "new_bonds_angstrom": {"H160–Si201": 1.78, "N177–Si217": 2.03, "Si205–N245": 1.9, "Si213–H293": 1.46, "Si217–N278": 1.98, "Si217–H294": 1.47}}, {"eV_higher": 2.98, "net_spin_moment_mu_B": 0, "new_bonds_angstrom": {"H160–Si201": 1.56, "N177–Si217": 1.99, "Si205–H294": 1.45, "Si217–N278": 1.74, "N285–H293": 1.05}, "broken_bonds_angstrom": {"Si201–N278": 2.55, "Si205–N269": 2.86}}, {"eV_higher": 3.7, "net_spin_moment_mu_B": 0, "new_bonds_angstrom": {"H160–Si201": 1.82, "N177–Si217": 2.05, "Si217–N278": 2.02, "Si217–H294": 1.51, "N269–H293": 1.02}, "broken_bonds_angstrom": {"Si205–N269": 2.7}}, {"eV_higher": 3.74, "net_spin_moment_mu_B": 0, "new_bonds_angstrom": {"Si217–H294": 1.48, "N269–H293": 1.02}, "broken_bonds_angstrom": {"Si205–N269": 2.7}}]}, "charge 0": {"HSE06": [{"eV_higher": 1.16, "net_spin_moment_mu_B": 1, "new_bonds_angstrom": {"H160–Si201": 1.57, "N177–Si217": 1.98, "Si205–N245": 1.79, "Si213–H293": 1.46, "Si216–Si224": 2.47, "Si217–N278": 1.75, "Si220–N256": 2.04, "Si223–N250": 2.15, "N265–H294": 1.01}, "broken_bonds_angstrom": {"Si201–N278": 2.47, "Si224–N245": 3.52, "Si224–N265": 3.18}}], "r²SCAN": [{"eV_higher": 1.27, "net_spin_moment_mu_B": 1, "new_bonds_angstrom": {"H160–Si201": 1.58, "N177–Si217": 1.99, "Si205–N245": 1.8, "Si213–H293": 1.46, "Si216–Si224": 2.47, "Si217–N278": 1.75, "Si220–N256": 2.06, "Si223–N250": 2.18, "N265–H294": 1.02}, "broken_bonds_angstrom": {"Si201–N278": 2.44, "Si224–N245": 3.52, "Si224–N265": 3.19}}, {"eV_higher": 1.51, "net_spin_moment_mu_B": 1, "new_bonds_angstrom": {"H160–Si201": 1.59, "N177–Si217": 1.98, "Si205–N245": 1.79, "Si213–H293": 1.46, "Si216–Si224": 2.28, "Si217–N278": 1.75, "Si220–N256": 2.05, "Si223–N250": 2.07, "N265–H294": 1.01}, "broken_bonds_angstrom": {"Si201–N278": 2.44, "Si216–N292": 2.74, "Si224–N245": 3.66, "Si224–N265": 3.35}}, {"eV_higher": 2.1, "net_spin_moment_mu_B": 1, "new_bonds_angstrom": {"N177–Si217": 2.04, "Si217–N278": 2.01, "Si217–H294": 1.49, "N269–H293": 1.01}, "broken_bonds_angstrom": {"Si205–N269": 2.94}}, {"eV_higher": 2.19, "net_spin_moment_mu_B": 1, "new_bonds_angstrom": {"Si217–H294": 1.46, "N269–H293": 1.01}, "broken_bonds_angstrom": {"Si205–N269": 2.93}}]}, "charge −1": {"HSE06": [{"eV_higher": 1.46, "net_spin_moment_mu_B": 0, "new_bonds_angstrom": {"H160–Si201": 1.58, "N177–Si217": 1.96, "Si205–N245": 1.79, "Si213–H293": 1.46, "Si216–Si224": 2.48, "Si217–N278": 1.76, "Si220–N256": 1.94, "Si223–N250": 2.09, "N265–H294": 1.01}, "broken_bonds_angstrom": {"Si201–N278": 2.46, "Si224–N245": 3.87, "Si224–N265": 3.36}}, {"eV_higher": 1.58, "net_spin_moment_mu_B": 0, "new_bonds_angstrom": {"Si205–H294": 1.46, "N269–H293": 1.01}, "broken_bonds_angstrom": {"Si205–N269": 2.87}}], "r²SCAN": [{"eV_higher": 1.25, "net_spin_moment_mu_B": 0, "new_bonds_angstrom": {"H160–Si201": 1.59, "N177–Si217": 1.97, "Si205–N245": 1.79, "Si213–H293": 1.46, "Si216–Si224": 2.32, "Si217–N278": 1.76, "Si220–N256": 1.97, "Si223–N250": 2.04, "N265–H294": 1.02}, "broken_bonds_angstrom": {"Si201–N278": 2.44, "Si216–N292": 2.93, "Si224–N245": 3.98, "Si224–N265": 3.54}}, {"eV_higher": 1.55, "net_spin_moment_mu_B": 0, "new_bonds_angstrom": {"H160–Si201": 1.59, "N177–Si217": 1.97, "Si205–N245": 1.79, "Si213–H293": 1.46, "Si216–Si224": 2.48, "Si217–N278": 1.76, "Si220–N256": 1.95, "Si223–N250": 2.12, "N265–H294": 1.02}, "broken_bonds_angstrom": {"Si201–N278": 2.43, "Si224–N245": 3.87, "Si224–N265": 3.37}}, {"eV_higher": 1.76, "net_spin_moment_mu_B": 0, "new_bonds_angstrom": {"H160–Si201": 1.58, "N177–Si217": 1.97, "H182–N292": 1.06, "Si205–N245": 1.79, "Si213–H293": 1.46, "Si216–Si224": 2.32, "Si217–N278": 1.75, "Si220–N256": 1.99, "Si223–N250": 2.1, "N265–H294": 1.02}, "broken_bonds_angstrom": {"N181–H182": 1.69, "Si201–N278": 2.55, "Si216–N292": 2.89, "Si224–N245": 3.98, "Si224–N265": 3.56}}, {"eV_higher": 1.87, "net_spin_moment_mu_B": 0, "new_bonds_angstrom": {"H160–Si201": 1.59, "N177–Si217": 2.18, "Si217–N278": 1.77, "Si217–H294": 1.46, "N269–H293": 1.01}, "broken_bonds_angstrom": {"Si201–N278": 2.76, "Si205–N269": 3.04, "Si217–N241": 2.96}}, {"eV_higher": 1.98, "net_spin_moment_mu_B": 0, "new_bonds_angstrom": {"Si217–H294": 1.46, "N269–H293": 1.02}, "broken_bonds_angstrom": {"Si205–N269": 3.05}}]}}, "run_times": ["r²SCAN relaxation in our DFT code, 54 runs (291 to 293 atoms): 58 to 862 s each on 16 vCPUs (AMD EPYC, AMD EPYC 9755, Intel Xeon, Intel Xeon 6975P-C).", "search of the defect's forms with the learned potential PET-MAD, 6 runs (291 to 293 atoms): 380 to 706 s each on 16 vCPUs (AMD EPYC, Intel Xeon).", "r²SCAN single point with a search for lower states in our DFT code, 4 runs (292 to 293 atoms): 137 to 356 s each on 16 vCPUs (AMD EPYC, Intel Xeon, Intel Xeon 6975P-C).", "r²SCAN rough single points on the proposed forms in our DFT code, 13 runs (291 to 293 atoms): 92 to 374 s each on 16 vCPUs (AMD EPYC, AMD EPYC 9755, Intel Xeon, Intel Xeon 6975P-C).", "r²SCAN relaxation in our DFT code, 128 runs (291 to 293 atoms): 11 to 45 s each on one H100.", "relaxations with a learned potential, and not DFT, 38 runs (291 to 293 atoms): 5 to 26 s each on one shared H100.", "r²SCAN single point with a search for lower states in our DFT code, 28 runs (291 to 293 atoms): 11 to 23 s each on one H100.", "HSE06 relaxation in our DFT code, 3 runs (292 to 293 atoms): 342 to 608 s each on 16 vCPUs (AMD EPYC, AMD EPYC 9755, Intel Xeon 6975P-C).", "HSE06 single point with a search for lower states in our DFT code (292 atoms): 37 s on one H200.", "HSE06 relaxation in our DFT code, 17 runs (291 to 293 atoms): 17 to 34 s each on one H100.", "HSE06 single point with a search for lower states in our DFT code, 13 runs (291 to 293 atoms): 36 to 48 s each on one H100.", "HISS single point with a search for lower states in our DFT code, 10 runs (291 to 293 atoms): 50 to 71 s each on one H100.", "HISS single point with a search for lower states in our DFT code (292 atoms): 59 s on one H200.", "TASK single point with a search for lower states in our DFT code, 10 runs (291 to 293 atoms): 12 to 22 s each on one H100.", "TASK single point with a search for lower states in our DFT code (292 atoms): 134 s on 16 vCPUs (AMD EPYC).", "r²SCAN displacements of hydrogen in our DFT code (293 atoms): 1,112 s on 16 vCPUs (AMD EPYC 9755).", "HSE06 relaxation in our DFT code (293 atoms): 917 s on 32 vCPUs (Intel Xeon).", "HSE06 single point with a search for lower states in our DFT code, 3 runs (293 atoms): 617 to 1,173 s each on 32 vCPUs (AMD EPYC, AMD EPYC 9755, Intel Xeon)."]}